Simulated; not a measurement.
{"title": "On fluorinated α-Al₂O₃(0001), with 15.3 F per nm², one Al atom takes 1 CO", "sort": "ligand addition", "process": "A model of a step in thermal atomic layer etching. Materials and reagents are varied systematically, so this pair needn't be a known or workable etch.", "surface": "fluorinated α-Al₂O₃(0001), with 15.3 F per nm². The reacting atom is one of the top Al atoms, chosen for its bonds to F. It starts with 3 O and 3 F as neighbours, of which no F is terminal.", "notation": "Each energy is that of its equation's right side less the left, so it's negative where energy is released. What isn't in square brackets is a gas.", "series": [{"series": "On fluorides and fluorinated surfaces, a metal atom takes 1 CO", "what_changes": "the surface", "here": "fluorinated α-Al₂O₃(0001), with 15.3 F per nm²"}, {"series": "On surfaces of Al₂O₃ that end in a halide, a metal atom takes 1 CO", "what_changes": "the face or the site", "here": "fluorinated α-Al₂O₃(0001), with 15.3 F per nm²"}, {"series": "On fluorinated α-Al₂O₃(0001), with 15.3 F per nm², one Al atom takes 1 of a neutral base", "what_changes": "the ligand", "here": "CO"}, {"series": "On fluorinated α-Al₂O₃(0001), with 15.3 F per nm², one Al atom takes one CO after another", "what_changes": "their number", "here": 1}], "method": {"slab": "The slab was cut from the bulk crystal, with 4 Al–O₃–Al layers, of which the lowest is held. Each outer Al and its three O were replaced by three F. Its back has the same ending, which is held too. For this record DFT relaxed all but the 28 held atoms of the slab's 126 (Al₄₂O₄₂F₄₂), in a periodic cell of 12.58 by 12.58 Å at 120° (1.37 nm²) that is 25 Å high.", "dft": "Plane-wave PAW DFT in our DFT code, with a cutoff of 570 eV (around which the plane waves fade out), the Γ point alone, Gaussian smearing of 0.02 eV and a dipole correction. Each gas is one molecule in a box, at the same cutoff. Structures were converged on r²SCAN+rVV10's own forces, to 0.03 eV/Å unless a doubt says otherwise, by our optimiser, in which a learned potential only chooses the next point. Each energy is then a single point with a search for lower electronic states, magnetic ones included. The values in HSE06-D3(BJ), rev-vdW-DF2, RPBE and ωB97M-V are such single points on r²SCAN+rVV10's structures, and not those methods' own minima or saddles. RPBE has no dispersion term, so can put a state that dispersion binds, as it does a large adsorbed molecule, far too high.", "search": "Each changed surface was searched with the potential PET-MAD-S 1.6, learned from r²SCAN without spin, with D3(BJ) added, in 480 relaxations from random starts, short hot dynamics, ligands placed anew and hops of anions. Only forms in which every ligand is whole and bonded to the reacting atom, and no other metal atom has moved by over 1.6 Å, were counted. Those counts include a deeper search, from new starts and with more moves of anions, for the surface without its Al atom and 3 F. The vacancy was also searched without the limit on moves, which gained 0.1 eV at most. Molecules' shapes and spins were searched with the learned potential OrbMol-v2. DFT relaxed the lowest one or few of each, and its own lowest is given. A lower form may exist."}, "known_errors": ["This sort of step hasn't been checked against measurements on surfaces.", "A search with twice the effort and another seed led DFT to a form of one of the changed surfaces over 0.1 eV lower in 11 of 46 repeated cases (by up to 1.33 eV). Those repeats were made without any deeper search. On halides, slabs with 1.5 to 2.1 times the atoms changed 12 cases' energies by 0.076 eV on average (2.1% of their mean size), and by at most 0.22. VASP, on the same structures and where it found the same total moments, changed 26 cases' energies by 0.035 eV on average (1.3% of their mean size), and by at most 0.18. A finer k-mesh changed 24 cases' energies by 0.007 eV on average (0.2% of their mean size), and by at most 0.08.", "With two or more ligands on the atom, one search alone can miss a far lower form. ", "Molecules and crystals passed our check of the changes between like cases, against measured or tabulated enthalpies, which include the vibrations that these energies lack. r²SCAN+rVV10's mean errors, with their shares of the enthalpies' mean size, were 0.17 eV (5%) for 19 sublimations of halides, 0.10 eV (9%) for 13 gaseous dimers and adducts, 0.31 eV (33%) for 9 gas reactions that each exchange two to four F for Cl (half of it from InF₃ alone) and 0.33 eV (35%) for 4 reactions that form gaseous acetylacetonates. In the first two groups its values mostly lie above the enthalpies. On r²SCAN+rVV10's structures the four shares were 4, 8, 50 and 52% in HSE06-D3(BJ); 11, 10, 39 and 46% in rev-vdW-DF2; 43, 42, 41 and 53% in RPBE; 4, 5, 35 and 24% in ωB97M-V.", "Energies are electronic ones, extrapolated to no smearing, with no zero-point, thermal or entropy terms and no spin–orbit coupling. They hold for this slab and coverage, and the slab's size wasn't varied for this case.", "These are differences between minima. No barrier was calculated, nor any decomposition of the ligands, and each gas is the one written molecule, though some would condense or form larger ones."], "doubts": ["Its metal atoms are sixfold, under a closed layer of bridging F, so it's probably far less reactive than a rough fluorinated surface."], "values": [{"quantity": "energy for the atom to leave as its plain halide", "definition": "[the starting surface] → [the surface without its Al atom and 3 F] + AlF₃", "eV": {"r²SCAN+rVV10": 4.86, "HSE06-D3(BJ)": 4.6, "rev-vdW-DF2": 4.01, "RPBE": 2.45, "ωB97M-V": 4.67}, "agreement": "The 4 methods with dispersion agree on the sign, and span 0.85 eV, or 17% of r²SCAN+rVV10's value. RPBE, without dispersion, has the same sign as r²SCAN+rVV10."}, {"quantity": "energy of the whole removal from this site", "definition": "[the starting surface] + CO → [the surface without its Al atom and 3 F] + AlF₃(CO)", "eV": {"r²SCAN+rVV10": 4.11, "HSE06-D3(BJ)": 3.91, "rev-vdW-DF2": 3.37, "RPBE": 1.94, "ωB97M-V": 4.05}, "agreement": "The 4 methods with dispersion agree on the sign, and span 0.74 eV, or 18% of r²SCAN+rVV10's value. RPBE, without dispersion, has the same sign as r²SCAN+rVV10."}], "notes": ["In 144 relaxations, from the site as it was prepared, the potential found no minimum for the Al atom with 1 CO on it, or for a state on the way to it. Most often a ligand was no longer bonded to the reacting atom. So the values that need it aren't given."], "states": {"about": "All of these are r²SCAN+rVV10's, unless a key names another method. An atom's number is its place in the cell, and a bonded neighbour is any atom within about 1.3 times the sum of the covalent radii. A slab's gap and edges are those of the whole thin slab at its k-points, surface states and underside included, so they aren't the material's own. Where a molecule has no bound empty level, its LUMO is a state of its box. The dipole is the whole cell's, and is positive where its positive end is on top. Numbers differ from state to state. Positions are those of the reacting atom, its ligands and their bonded neighbours, or of the atoms around a vacancy, with the vacuum along +z.", "each": [{"state": "the starting surface", "formula": "Al₄₂O₄₂F₄₂", "bonded_neighbours_Å": {"Al104": "F113 1.76, F116 1.76, F120 1.76, O79 1.92, O74 1.92, O73 1.92"}, "bonds_that_tie_it_to_the_surface_Å": {"Al104": [1.76, 1.76, 1.76, 1.92, 1.92, 1.92]}, "bader_charges_e": {"Al104": 2.62}, "gap_eV": {"r²SCAN+rVV10": 7.71, "HSE06-D3(BJ)": 8.7}, "band_edges_from_the_vacuum_eV": {"r²SCAN+rVV10": {"highest_filled": -9.32, "lowest_empty": -1.61}, "HSE06-D3(BJ)": {"highest_filled": -10.19, "lowest_empty": -1.5}}, "dipole_e_Å": -0.04, "positions_Å": "O73 1.11 0.96 10.24; O74 0.28 -1.44 10.24; O79 -1.39 0.48 10.24; Al104 0.00 0.00 11.48; F113 1.52 -0.31 12.31; F116 -1.03 -1.15 12.31; F120 -0.49 1.47 12.31"}, {"state": "CO", "formula": "CO", "bader_charges_e": {"C1": 1.21}}, {"state": "the surface without its Al atom and 3 F", "formula": "Al₄₁O₄₂F₃₉", "bonded_neighbours_Å": {"O74": "Al96 1.75, Al70 1.79, Al62 1.88", "O79": "Al92 1.75, Al69 1.79, Al62 1.88", "O73": "Al95 1.75, Al67 1.79, Al62 1.88", "Al96": "O74 1.75, O78 1.82, O83 1.86, F112 1.85, F118 1.86", "Al92": "O79 1.75, O76 1.82, O82 1.86, F106 1.85, F116 1.86", "Al95": "O73 1.75, O81 1.82, O88 1.86, F115 1.85, F111 1.86", "F116": "Al103 1.78, Al92 1.86", "F111": "Al99 1.78, Al95 1.86"}, "gap_eV": {"r²SCAN+rVV10": 6.72, "HSE06-D3(BJ)": 7.78}, "dipole_e_Å": 0.28, "positions_Å": "O73 7.45 11.89 10.23; O74 6.58 9.39 10.23; O79 4.84 11.39 10.23; Al92 4.46 12.93 10.98; Al95 8.96 11.46 10.98; Al96 5.44 8.29 10.98; F111 8.82 12.80 12.26; F116 3.37 12.13 12.26"}, {"state": "AlF₃(CO)", "formula": "AlCOF₃", "bonded_neighbours_Å": {"Al1": "F4 1.64, F3 1.64, F2 1.64, C5 2.17"}, "bader_charges_e": {"Al1": 2.6, "F2": -0.87, "F3": -0.87, "F4": -0.87, "C5": 1.14}, "homo_lumo_gap_eV": {"r²SCAN+rVV10": 5.67, "HSE06-D3(BJ)": 7.4}, "positions_Å": "Al1 7.98 8.49 7.44; F2 6.68 8.53 6.43; F3 8.18 9.72 8.51; F4 9.29 7.62 6.99; C5 7.17 7.04 8.84; O6 6.75 6.30 9.56"}, {"state": "AlF₃", "formula": "AlF₃", "bonded_neighbours_Å": {"Al1": "F4 1.63, F3 1.63, F2 1.63"}, "bader_charges_e": {"Al1": 2.6, "F4": -0.87}}]}, "run_times": ["r²SCAN+rVV10 relaxation in our DFT code, with the learned potential PET-MAD choosing the steps, 3 runs (122 to 126 atoms): 31 to 53 s each on 16 vCPUs (AMD EPYC).", "r²SCAN+rVV10 single point in our DFT code, with a search for lower electronic states, 3 runs (122 to 126 atoms): 44 to 105 s each on 16 vCPUs (AMD EPYC, Intel Xeon).", "search for low forms with the learned potential PET-MAD and D3(BJ), 5 runs (122 to 126 atoms): 431 to 4,270 s each on 16 vCPUs (AMD EPYC, Intel Xeon).", "search for low forms with the learned potential PET-MAD and D3(BJ) (126 atoms): 1,660 s on 32 vCPUs (Intel Xeon).", "rev-vdW-DF2 single point in our DFT code, with a search for lower electronic states, 3 runs (122 to 126 atoms): 33 to 85 s each on 16 vCPUs (AMD EPYC, Intel Xeon).", "RPBE single point in our DFT code, with a search for lower electronic states, 3 runs (122 to 126 atoms): 27 to 36 s each on 16 vCPUs (AMD EPYC).", "HSE06-D3(BJ) single point in our DFT code, with a search for lower electronic states, 3 runs (122 to 126 atoms): 11 to 13 s each on one H200.", "ωB97M-V single point in our DFT code, with a search for lower electronic states, 3 runs (122 to 126 atoms): 25 to 26 s each on one H200.", "search for a molecule's low forms with the learned potential OrbMol-v2, 3 runs (3 to 6 atoms): 7 to 21 s each on 8 vCPUs (AMD EPYC, Intel Xeon).", "r²SCAN+rVV10 relaxation of a molecule in our DFT code, with the learned potential OrbMol-v2 choosing the steps, 3 runs (2 to 6 atoms): 11 to 28 s each on 16 vCPUs (AMD EPYC).", "r²SCAN+rVV10 single point of a molecule in our DFT code, with a search for lower electronic states, 3 runs (2 to 6 atoms): 29 to 44 s each on 8 vCPUs (AMD EPYC).", "rev-vdW-DF2 single point of a molecule in our DFT code, with a search for lower electronic states, 3 runs (2 to 6 atoms): 18 to 33 s each on 8 vCPUs (AMD EPYC).", "RPBE single point of a molecule in our DFT code, with a search for lower electronic states, 3 runs (2 to 6 atoms): 10 to 19 s each on 8 vCPUs (AMD EPYC).", "HSE06-D3(BJ) single point of a molecule in our DFT code, with a search for lower electronic states, 3 runs (2 to 6 atoms): 18 to 38 s each on 8 vCPUs (AMD EPYC).", "ωB97M-V single point of a molecule in our DFT code, with a search for lower electronic states, 3 runs (2 to 6 atoms): 63 to 105 s each on 8 vCPUs (AMD EPYC)."]}